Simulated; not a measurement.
{"formula": "CsKAs2P", "space_group": "Fmmm", "property": "effective masses", "method": {"name": "r²SCAN+rVV10 without spin–orbit coupling or phonons, as the bare bands' conductivity masses, averaged over each edge's carriers at 300 K", "program": "The DFT code and BoltzTraP2 26.3.1", "known_error": "In our tests against HSE06 with spin–orbit coupling, r²SCAN's mean masses were 8% off for the electrons of 12 semiconductors and 13% off for the holes of nine, which were mostly too light."}, "notes": ["A carrier's mass is the harmonic mean over directions.", "The distance to the next band is the least at one k-point, among the states within 0.1 eV of the edge.", "Coordinates of k are in the reciprocal axes of the conventional cell."], "caution": "Some of these results are doubtful; see the notes after them.", "values": {"electron_mass_mₑ": 0.61, "electron_masses_by_direction_mₑ": {"along c": 0.42, "along a": 0.68, "along b": 0.92}, "electron_density_of_states_mass_mₑ": 0.97, "effective_density_of_conduction_states_at_300_K_per_cm3": 2.4e+19, "conduction_bottom_at": "near k = (0.69, 0, 1)", "distance_to_the_next_conduction_band_eV": 0.18, "hole_mass_mₑ": 0.57, "hole_masses_by_direction_mₑ": {"along b": 0.41, "along a": 0.59, "along c": 0.92}, "hole_density_of_states_mass_mₑ": 0.57, "effective_density_of_valence_states_at_300_K_per_cm3": 1.1e+19, "valence_top_at": "zone-boundary point k = (0, 1, 0)", "distance_to_the_next_valence_band_eV": 0.62}, "structure": {"cell": {"a": 8.434, "b": 9.911, "c": 16.138}, "sites": [["Cs", "8f", 0.25, 0.25, 0.25], ["K", "8h", 0, 0.2462, 0], ["As", "16n", 0.237, 0, 0.4258], ["P", "8i", 0, 0, 0.3586]], "relaxed_in": "r²SCAN+rVV10", "starting_structure": "a calculated one from the Open Quantum Materials Database"}, "ground_state": {"method": "r²SCAN+rVV10", "program": "dft", "energy_above_hull_meV_per_atom": 19, "magnetic_order": "none"}, "notes_on_the_results": {"notes": ["HSE06 puts the conduction bottom at zone-boundary point k = (0, 1, 1), so the electrons' masses may differ from these.", "The remaining notes are on the crystal's structure and ground state.", "At its size, the gap in r²SCAN+rVV10 is typically 20 to 40% too narrow, by our tests, and can be under half the real one."]}, "run_times": {"this_property": ["r²SCAN+rVV10 single point with band energies, 6 runs (10 atoms, 75 k-points): from 4 s (bands at 30 k-points) to 28 s (bands at 258 k-points) on 16 vCPUs, summing to 1.7 min.", "BoltzTraP2, band interpolation and Boltzmann transport (10 atoms, 5 bands, 541 irreducible k-points): 13 s on 4 vCPUs (AMD EPYC).", "Together these used 28 vCPU-minutes."]}}